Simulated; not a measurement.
{"formula": "LaV2Al20", "space_group": "Fd-3m", "property": "sound speeds, the Debye temperature, and rough estimates of the thermal conductivity", "method": {"name": "Christoffel's equation for sound, starting from the crystal as relaxed in optB86b-vdW", "program": "VASP 6.6.1", "run_in": "optB86b-vdW", "by_quantity": ["Debye temperature, longitudinal speed of sound, transverse speed of sound: optB86b-vdW, from the elastic constants"], "in_general": "The elastic constants, from strained cells in the ground state's own method, give the speeds and the Debye temperature. Cahill's model gives the conductivity of a glass, and Slack's formula a rough one for the crystal, with no scattering calculated and the anharmonicity guessed from Poisson's ratio. In our test on 51 measured crystals, with r²SCAN's elastic constants, Slack's was typically off by a factor of 2.6, either way. The ground state's own program gives the stresses. Our own scripts fit the elastic constants to them, and apply the published formulas."}, "values": {"longitudinal_sound_speed_of_a_polycrystal_in_km/s": 7.12, "shear_sound_speed_of_a_polycrystal_in_km/s": 4.24, "Debye_mean_of_the_sound_speeds_in_km/s": 4.69, "highest_sound_speed_in_any_direction_in_km/s": 7.21, "lowest_sound_speed_in_any_direction_in_km/s": 4.06, "acoustic_impedance_of_a_polycrystal_in_MRayl": 23.9, "Debye_temperature_from_the_elastic_constants_in_K": 545, "least_lattice_thermal_conductivity_at_300_K_by_Cahill's_model_in_W/(m_K)": 1.1, "lattice_thermal_conductivity_at_300_K_by_Slack's_formula_in_W/(m_K)": null}, "structure": {"origin_choice": 2, "cell": {"a": 14.557}, "sites": [["La", "8a", 0.125, 0.125, 0.125], ["V", "16d", 0.5, 0.5, 0.5], ["Al", "16c", 0, 0, 0], ["Al", "48f", 0.487, 0.125, 0.125], ["Al", "96g", 0.0586, 0.0586, 0.3262]], "relaxed_in": "optB86b-vdW", "starting_structure": "a measured one from the Crystallography Open Database"}, "notes_on_the_results": {"notes": ["Sound, from the elastic constants by VASP's optB86b-vdW: in a polycrystal 7.12 km/s lengthwise and 4.24 in shear, from a bulk modulus of 89.9 GPa, a shear modulus of 60.3 GPa and a density of 3.36 g/cm³. Its acoustic impedance is 23.9 MRayl.", "The three waves' speeds in km/s are 6.98, 4.36 and 4.36 along a. Over all directions they range from 4.06 to 7.21.", "Debye temperature: 545 K, from a mean speed of 4.69 km/s, which is over the single crystal's directions and weights the slowest waves most.", "Cahill's model gives 1.10 W/(m K) at 300 K for the conductivity that its lattice would have as a glass, which is roughly the least that it could have.", "In optB86b-vdW it is a metal, whose electrons carry and scatter heat, so Slack's estimate is left out."]}, "run_times": {"this_calculation": ["The learned potential PET-OMat, finite-difference Hessian to precondition DFT's relaxation, 2 runs (46 atoms): 11 s each on 4 vCPUs (Intel Xeon).", "VASP, optB86b-vdW relaxation in a fixed cell for the elastic constants, 2 runs (46 atoms, 6×6×6 k-mesh, 3 steps): 29 to 35 min each on 32 vCPUs.", "Together these used 34 vCPU-hours."]}}